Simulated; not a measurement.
{"formula": "Sr2CoTaO6", "space_group": "Fm-3m", "property": "point defect", "of": {"defect": "Ta vacancy"}, "method": {"name": "HSE06 supercell at one k-point, with the atoms held where r²SCAN left them after a search in PBEsol, and corrected for its size", "program": "VASP 6.6.1, with our DFT code for the band gap and the permittivities, and pydefect 0.10.1 for the correction"}, "notes": ["The host's Co may turn high-spin beside a defect, which wasn't sought, so lower states may have been missed.", "The remaining notes are on the crystal's structure and ground state.", "The gap in r²SCAN is typically 20 to 30% too narrow, by our tests."], "caution": "Some of these results are doubtful; see the notes after them.", "values": {"stable_charges": null, "transition_levels": null}, "structure": {"cell": {"a": 7.765}, "sites": [["Sr", "8c", 0.25, 0.25, 0.25], ["Co", "4a", 0, 0, 0], ["Ta", "4b", 0.5, 0.5, 0.5], ["O", "24e", 0.2461, 0, 0]], "relaxed_in": "r²SCAN", "starting_structure": "a calculated one from the Open Quantum Materials Database"}, "ground_state": {"method": "r²SCAN", "program": "our DFT code", "energy_above_hull_meV_per_atom": 0, "magnetic_order": "none"}, "notes_on_the_results": {"notes": ["Charges from +1 to −5 were calculated, in a supercell of 60 atoms whose images lie 9.5 Å apart. There, at one mean-value k-point, away from Γ, VASP relaxed 35 defect structures with PBEsol, and then, with r²SCAN, the best at each charge that the defect held. A relaxation stops, often at its first step in the second functional, once it is predicted to gain under 4 meV more in the first or 8 meV in the second, and that gain is counted. One that runs out of steps may have up to 50 meV left. The size correction (after Kumagai and Oba) uses a static permittivity of 21.", "VASP then ran HSE06 on eight of the defect's structures and on the perfect cell, with the atoms held. Those are the states that were stable in r²SCAN or might become so, and the hybrid hasn't tested any other charge. The valence-band top is the perfect cell's highest level, moved by r²SCAN's step from its k-point to the true top, and the gap of 4.0 eV is HSE06's by our DFT code. These values leave out spin–orbit coupling, which narrows the ground state's gap by 0.03 eV.", "Its levels in HSE06 aren't settled, since not every run finished soundly.", "Counting from the valence-band top, the study from r²SCAN's energies, in the same gap, has (+1/−2) at 1.32 eV; (−2/−3) at 2.25 eV; (−3/−4) at 2.59 eV; (−4/−5) at 2.72 eV. Not all of that study's levels are settled.", "These further numbers aren't settled. By HSE06's own states, at 0, −1, −3, −4 and −5, (0/−1) lies 1.27 eV above the valence-band top, (−1/−4) lies 1.70 eV above the valence-band top and (−4/−5) lies 1.98 eV above the valence-band top."], "on_the_method": {"known_error": "This sort of defect wasn't checked systematically, but donors' levels deeper than 0.1 eV were 0.3 eV from measured ones on average, and anion vacancies' 0.5 eV."}}, "run_times": {"this_property": ["Our DFT code, r²SCAN single point (10 atoms, 5×5×5 k-mesh): 5 s on 4 vCPUs (AMD EPYC).", "Our DFT code, HSE06 single point with band energies (10 atoms, 5×5×5 k-mesh, bands at 1 k-point): 11 s on 16 vCPUs (AMD EPYC).", "Our DFT code, r²SCAN single point with band energies (10 atoms, 6×6×6 k-mesh, bands at 4 k-points): 6 s on 4 vCPUs (AMD EPYC).", "Our DFT code, r²SCAN DFPT Γ-point phonons, permittivity and Born charges with their ground state (10 atoms, 5×5×5 k-mesh, further k-points of its own for the field's response): 27 s on 16 vCPUs (AMD EPYC).", "pydefect, finite-size charge corrections, 47 runs: 2 to 4 s each on 4 vCPUs (AMD EPYC), summing to 2.0 min.", "Its runs, timed or not, include those on the perfect crystal, and the semilocal search for the defect's structures."]}}